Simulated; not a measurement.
{"formula": "Ta3Mo", "space_group": "Immm", "property": "plasma frequency and Fermi velocity", "method": {"name": "r²SCAN", "program": "The DFT code and BoltzTraP2 26.3.1", "known_error": "In our tests on 28 metals, its plasma frequencies missed the measured ones by 13% in the median and were mostly too high, most of all in the magnets Fe and FeSn, at 1.7 and 2.6 times the measured."}, "notes": ["BoltzTraP2 interpolated the bands from 3112 irreducible k-points. The sums over the Fermi surface are at 300 K, without spin–orbit coupling. The plasma frequency is Drude's, unscreened. All electrons are taken to have one mean free path λ, which isn't calculated. Correlations that make electrons heavier are left out."], "structure": {"cell": {"a": 3.245, "b": 4.627, "c": 9.251}, "sites": [["Ta", "2a", 0, 0, 0], ["Ta", "4j", 0.5, 0, 0.2612], ["Mo", "2c", 0.5, 0.5, 0]], "relaxed_in": "r²SCAN", "starting_structure": "a calculated one from the Alexandria database"}, "values": {"plasma_frequency_eV": 6.44, "rms_fermi_velocity_1e5_m_per_s": 5.63, "resistivity_times_mean_free_path_1e-16_ohm_m2": 7.14, "lowest_plasma_frequency_eV": 5.09, "highest_plasma_frequency_eV": 7.66, "resistivity_times_mean_free_path_along_best_axis_1e-16_ohm_m2": 5.01, "resistivity_times_mean_free_path_along_worst_axis_1e-16_ohm_m2": 10.9}, "ground_state": {"method": "r²SCAN", "program": "dft", "energy_above_hull_meV_per_atom": 7, "magnetic_order": "none"}, "notes_on_the_results": {"notes": ["The plasma frequency is 7.66 eV along a, 6.31 along b and 5.09 along c, with a root mean square of 6.44. On their own k-mesh, these sums have 0.87 states per eV and atom at the Fermi level.", "The resistivity times λ is 5.01 × 10⁻¹⁶ Ω m² along a, 7.77 along b and 10.9 along c, with a harmonic mean of 7.14."]}, "run_times": {"this_property": ["r²SCAN single point with band energies, 8 runs (4 atoms, 648 k-points): from 7 s (bands at 171 k-points) to 49 s (bands at 1,556 k-points) on 4 vCPUs, summing to 2.7 min.", "BoltzTraP2, band interpolation and Boltzmann transport, 4 runs (4 atoms, 5 bands): from 11 s (171 irreducible k-points) to 80 s (3,112 irreducible k-points) on 4 vCPUs (AMD EPYC), summing to 2.0 min.", "Together these used 19 vCPU-minutes."]}}